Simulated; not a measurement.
{"formula": "Na3Mg2WO6", "space_group": "C2/m", "property": "refractive index and optical absorption", "method": {"name": "r²SCAN+U by independent particles, moved to HSE06's gap, without excitons, local fields, phonons or spin–orbit coupling", "program": "dft", "known_error": "We have no test on magnets, and in our tests on 54 other crystals with direct gaps over 1.2 eV, it missed the refractive index measured below the gap by 3% on average."}, "notes": ["In a magnet one shift for all transitions is crude, and those within an ion's own shell, which colour many such crystals, are missing. If p, d or f levels of W form a band edge, spin–orbit coupling mixes them, which can brighten a weak or forbidden transition, though not one that parity forbids, and can shrink the spread between polarisations.", "Spin–orbit coupling, which is left out, may change the gap and this spectrum.", "The onsets share the error of HSE06's gap. In our one test on a magnet of a 4d or 5d metal HSE06's gap was about 2 eV wider than the measured one, and in 44 magnetic insulators of 3d metals it missed by 0.7 eV on average.", "The remaining notes are on the crystal's structure and ground state.", "The gap in r²SCAN+U may be too narrow, but a U on Mo or W can also open a gap in a crystal that is really a metal.", "The magnetic orders were compared without spin–orbit coupling, which is strong on W, and can change which is lowest.", "r²SCAN+U can choose the wrong magnetic order, or give one to a crystal that really has none.", "A U can give moments to a compound with one d electron that really has none, as it does the metal SrVO₃, and VO₂, whose ions really pair."], "caution": "Some of these results are doubtful; see the notes after them.", "structure": {"cell": {"a": 5.268, "b": 9.297, "c": 5.607, "beta": 108.17}, "sites": [["Na", "2a", 0, 0, 0], ["Na", "4g", 0, 0.3262, 0], ["Mg", "4h", 0, 0.1707, 0.5], ["W", "2d", 0, 0.5, 0.5], ["O", "4i", 0.2565, 0, 0.6974], ["O", "8j", 0.2289, 0.3394, 0.7046]], "relaxed_in": "r²SCAN+U (U = 3 eV on W)", "starting_structure": "a calculated one from the Alexandria database"}, "values": {"refractive_index_at_long_wavelengths": 1.91, "electronic_permittivity": 3.64, "refractive_index_at_589_nm": 1.91, "refractive_index_at_589_nm_by_polarisation": {"along b": 1.76, "nearly perpendicular to the ab plane": 1.91, "at 8° from a": 2.06}, "birefringence_at_long_wavelengths": 0.1, "birefringence_at_589_nm": 0.306, "abbe_number": null, "onset_of_direct_absorption_at_1_per_μm_eV": 1.86, "onset_above_band_gap_eV": 0.02, "onset_of_direct_absorption_at_10_per_μm_eV": 4.43, "direct_absorption_at_589_nm_per_μm": 2.6, "efficiency_of_an_ideal_solar_cell_0.5_μm_thick_by_direct_absorption_percent": 14.1}, "ground_state": {"method": "r²SCAN+U", "program": "dft", "energy_above_hull_meV_per_atom": 35, "magnetic_order": "antiferromagnetic"}, "notes_on_the_results": {"notes": ["Every transition is moved down by 0.05 eV, which makes the least direct gap 1.86 eV, as in HSE06. That is also its band gap, to within 0.02 eV.", "The transition across r²SCAN+U's least direct gap is forbidden or nearly so: its Kane energy 2|p|²/m is under 0.01 eV. No transition at that point up to 3.0 eV higher has a mean Kane energy of 1 eV.", "Some polarisation reaches 1 per μm at 1.86 eV, but from 3.35 to 4.28 eV none does, and only at 4.31 eV do they all. The first polarisation lies along b and the last at 32° from a, 90° apart. In between, the strongest absorption falls back to 0.00 per μm, at 3.57 eV.", "Up to 9 eV, the mean ε₂, smoothed by 0.1 eV, has peaks of 0.51 at 2.0 eV, 3.6 at 5.2 eV, 3.9 at 5.7 eV and 2.6 at 6.5 eV.", "Light of 589 nm lies above the direct gap, so the index there is the real part of a complex one, which we haven't tested and which can change fast with the wavelength. The mean index doesn't rise from 656 nm to 486, where it is 2.09 and 1.94, so it has no Abbe number.", "Sunlight (AM1.5G) offers 18.6 mA/cm² above the band gap of 1.84 eV, of which a film 500 nm thick on a mirror, with no reflection at its front, absorbs 10.1. With only the radiative loss of a perfect absorber with that gap, a film's efficiency would be 14.1%.", "A weaker band lies below the main absorption, and the onset at 1 per μm may be either's.", "HSE06 can hold up moments and open a false gap in a compound of a 4d or 5d metal that is really a metal, as many ruthenates and molybdates are.", "The remaining notes are on the crystal's structure and ground state.", "The lowest calculated mixture of competing phases rests on the fitted energy of W, with which that metal's compounds are usually off by 0.1 eV for each of its atoms, and seldom by over 0.3. Alloys and other metal-rich compounds of W are left out in r²SCAN+U, and one of them might lower the mixture."]}, "run_times": {"this_property": ["HSE06 single point with band energies, 2 runs (24 atoms, 30 k-points, bands at 7 k-points, spin-polarised): 68 to 73 s each on 16 vCPUs (Intel Xeon).", "PBEsol+U single point, 2 runs (24 atoms, 12 k-points, spin-polarised): 10 to 14 s each on 4 vCPUs (Intel Xeon).", "PBEsol+U search for the lowest filling of the orbitals (24 atoms, 12 k-points, spin-polarised, light settings): 87 s on 4 vCPUs (Intel Xeon).", "r²SCAN+U single point with independent-particle optics (24 atoms, 144 k-points, 169 bands, k·p interpolation between the k-points, spin-polarised): 69 s on 16 vCPUs (Intel Xeon).", "r²SCAN+U single point with independent-particle optics (24 atoms, 144 k-points, 1 k-point for the optics, 43 empty bands, spin-polarised): 29 s on 16 vCPUs (AMD EPYC).", "Together these used 71 vCPU-minutes."]}}